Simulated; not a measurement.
{"formula": "LiNbO3", "space_group": "R3c", "property": "the elastic constants, and the bulk, shear and Young's moduli", "method": {"name": "small strains, starting from the crystal as relaxed in PBEsol", "program": "our DFT code", "run_in": "PBEsol", "as_run": ["Our DFT code strained the relaxed crystal, in PBEsol."], "in_general": "The cell is strained slightly along each independent direction, its atoms are relaxed, and the elastic constants are read from the stresses, in the ground state's own method and magnetic order. The moduli are Hill's means for a dense polycrystal at 0 K. They say how a perfect crystal gives at first, and nothing of when it yields or breaks. Our DFT code, VASP or ABINIT gives the forces and stresses, and our own scripts fit the constants to them. Outside our DFT code they also relax the atoms, and they correct VASP's stress for its cutoff."}, "notes": ["Our DFT code strained the relaxed crystal, in PBEsol."], "structure": {"cell": {"a": 5.134, "c": 13.825}, "sites": [["Li", "6a", 0, 0, 0], ["Nb", "6a", 0, 0, 0.2175], ["O", "18b", 0.0467, 0.3441, 0.2818]], "relaxed_in": "PBEsol", "starting_structure": "a measured one from the Crystallography Open Database"}, "values": {"bulk_modulus_in_GPa": 113, "shear_modulus_in_GPa": 65, "Young's_modulus_in_GPa": 164}, "notes_on_the_results": {"notes": ["Elastic constants in GPa (atoms relaxed under strains of about 1%, x along a and y in the plane of a and b): C₁₁ = 198, C₁₂ = 60.3, C₁₃ = 68.9, C₃₃ = 233, C₄₄ = 58.6, C₁₄ = 9.0.", "A polycrystal, by Hill's mean: bulk modulus 113 GPa, shear modulus 65.1 GPa, Young's modulus 164 GPa, Poisson's ratio 0.26."]}, "run_times": {"this_calculation": ["Our DFT code, PBEsol relaxation in a fixed cell for the elastic constants, 5 runs (10 atoms, 6×6×6 k-mesh): from 6 s (3 steps) to 1.7 min (9 steps) on 4 vCPUs, summing to 3.8 min."]}}